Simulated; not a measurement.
{"formula": "Ta3Ru5B2", "space_group": "P4/mbm", "property": "surface energy and work function", "of": {"face": "(2 1 0)", "terminations": ["2 Ru (out of Ru2B2), with Ta at 0.78 Å beneath it as cut", "2 B (out of Ru2B2), with Ru at 0.22 Å beneath it as cut"]}, "method": {"name": "r²SCAN on a slab", "program": "dft", "known_error": "In our r²SCAN tests, work functions were 0.2 eV too low on average and up to 0.7 (37 faces of 16 crystals), and five elements' mean surface energies within 21% of measurement; compounds' are untested."}, "notes": ["The surface stress is rough: in our test on one face of a metal, it went from 0.8 to 1.9 N/m with the mesh and the thickness.", "The cut shares one plane's atoms unevenly between the two sides, and a face that ends in a whole plane can have very different values.", "The slab's two sides differ, so its energy and stress are their means, and any pair of numbers is in the order of the terminations.", "The slab is bare and stoichiometric. A learned potential (PET-OMat) chose its cut and starting positions, from which r²SCAN relaxed it, with its middle held. A reconstruction may have been missed, and no other thickness was tried.", "The values leave out spin–orbit coupling."], "structure": {"cell": {"a": 9.395, "c": 2.994}, "sites": [["Ta", "2a", 0, 0, 0], ["Ta", "4g", 0.1763, 0.6763, 0], ["Ru", "2c", 0, 0.5, 0.5], ["Ru", "8j", 0.0712, 0.2182, 0.5], ["B", "4g", 0.3787, 0.8787, 0]], "relaxed_in": "r²SCAN", "starting_structure": "a calculated one from the Materials Project", "slab": {"atoms": 60, "thickness_A": 12.6, "surface_cell": {"a": 2.99, "b": 21.01, "gamma": 90.0}}}, "values": {"mean_surface_energy_J_per_m2": 3.22, "work_function_eV": [4.44, 4.74], "mean_tensile_surface_stress_averaged_over_directions_N_per_m": 1.4, "outer_atoms_move_out_from_slab_middle_A": [{"Ru": -0.28}, {"B": -0.29}]}, "ground_state": {"method": "r²SCAN", "program": "dft", "energy_above_hull_meV_per_atom": 0, "magnetic_order": "none"}, "notes_on_the_results": {"notes": ["The cut breaks 25.4 Ta–Ru (2.62 to 2.94 Å), 15.9 Ru–Ru (2.73 to 3.05 Å), 12.7 Ru–B (2.18 to 2.20 Å), 9.5 Ta–B (2.69 to 2.84 Å) and 6.4 Ta–Ta (3.46 Å) bonds per nm², for the two new faces together.", "Another cut of this face gives 3.25 J/m², as the mean of its two sides."]}, "run_times": {"this_property": ["The learned potential PET-OMat, first guess at the structure, which DFT may not use (20 atoms): 11 s on 4 vCPUs (Intel Xeon).", "The learned potential PET-OMat, screening and relaxations of candidate slabs, 3 runs (at most 112 atoms): from 34 s (1 face) to 2.7 min (9 faces) on 16 vCPUs (AMD EPYC), summing to 4.5 min.", "r²SCAN relaxation in a fixed cell, 2 runs (cell with vacuum): 7 s (40 atoms, 52 k-points, 6 steps) and 9 s (60 atoms, 26 k-points, 7 steps) on one H100 GPU.", "r²SCAN relaxation in a fixed cell, 3 runs (cell with vacuum): from 75 s (80 atoms, 21 k-points, 6 steps) to 4.9 min (60 atoms, 26 k-points, 6 steps) on 16 vCPUs, summing to 7.4 min.", "r²SCAN single point (40 atoms, 114 k-points, cell with vacuum): 4.5 min on 4 vCPUs (Intel Xeon 6975P-C).", "r²SCAN single point, 4 runs: from 24 s (20 atoms, 950 k-points) to 2.8 min (60 atoms, 57 k-points, cell with vacuum) on 16 vCPUs, summing to 6.8 min.", "r²SCAN single point (80 atoms, 50 k-points, cell with vacuum): 7 s on one H100 GPU.", "r²SCAN single point, 3 runs: from 1.7 min (20 atoms, 798 k-points) to 4.3 min (40 atoms, 500 k-points) on 4 vCPUs (Intel Xeon), summing to 8.3 min.", "Together these used 5.9 vCPU-hours and 22 s of an H100.", "These runs were for 5 cuts of its faces together."]}}